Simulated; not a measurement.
{"title": "A matched pair for the selective deposition of TiN: TiI₄, with SiMe₃(NMe₂) as the inhibitor, on Cu(111) and on SiOCH", "precursor": "TiI₄ [titanium tetraiodide]", "inhibitor": "SiMe₃(NMe₂) [(dimethylamino)trimethylsilane]", "co-reactant": "NH₃ [ammonia]", "series": ["Selective deposition: each precursor, after SiMe₃(NMe₂) [(dimethylamino)trimethylsilane], on two surfaces. The first is bare Cu(111), and the second is methylated amorphous SiO₂ (a model of SiOCH), with 2.8 Si–CH₃ and 1.4 OH per nm²"], "method": "Plane-wave PAW DFT, on periodic slabs. Learned potentials quenched any glass and proposed the poses and paths, and r²SCAN+rVV10 refined the lowest, so it gives the structures, bond lengths and charges. The other functionals' energies are single points on those structures, with hybrids only where the slab has a gap. A lower pose or path may exist, and only a few sorts of first reaction were searched. On a layer those were up to three sorts at what is left of the surface, and one attack on the inhibitor.", "known_errors": "Such calculations failed our test of whether they predict a measured selectivity. A kinetic rule, which we fixed beforehand, turned their energies into a call of growth on one surface, on the other, or with no selectivity. It was right for 22 of 50 published cases (44%), where always saying “no selectivity” is right for 25. Of the 25 selective cases it got 6 and had 3 backwards, and it called 9 of the other 25 selective. Where all the functionals agreed it was right for 19 of 38. On 24 further cases it got 11, as does that same guess. This tests the slabs, the energies and that rule together, and says nothing of any one energy's accuracy. The simpler comparisons of rates that are given here weren't tested themselves, and neither they nor the methods' agreement should be read as a forecast of whether or where a film grows. Each surface is one small, ideal patch, which is taken to stay as it is. A rate is that of the most reactive site that was found, however scarce, so a face with few such sites can seem as reactive as one with many. Steps, grain boundaries, dirt, later reactions, the precursor's decomposition in the gas and the growth of nuclei are left out, so a ratio of first steps' rates isn't a film's selectivity. This method's transition states missed our check against measurements: r²SCAN+rVV10 put 18 of 19, mostly of small molecules on silicon and metals, lower against the gas than experiments do, and was off by 0.38 eV on average (76% of their mean size, or 3.7 decades in a rate at 250 °C), and rev-vdW-DF2 by 0.30 eV (59%). A second check judged r²SCAN+rVV10's mean errors by pass marks that we fixed beforehand. Its measurements are mostly of small molecules, and its desorptions mostly of weakly bound ones, near 200 K. The 55 free-energy barriers to desorption from metals were 22% off, mostly too high, which passes, but is no better than guessing one value for all (rev-vdW-DF2 was 30% off, mostly too low, and misses). Without Au and Ag r²SCAN+rVV10's error is 32%, which would miss. The 31 on bare oxides and graphite were 18% off, which passes (rev-vdW-DF2 was 29% off, and misses). The 20 prefactors of desorption were 1.5 decades off, mostly too high, which only just passes, but is no better than guessing one value for all. The 16 free-energy barriers to a first reaction on metals were 26% off, mostly too low, which misses (rev-vdW-DF2 was 26% off, mostly too low, and misses). The 14 free-energy barriers to a layer's decomposition on metals were 51% off, mostly too high, which misses, and is no better than guessing one value for all (rev-vdW-DF2 was 50% off, and misses). The worst was four times too high, in a perfect layer that left its fragments no free site, and 3 more layers gave no value. The 10 chances that a precursor reacts at a collision were 4.2 decades off, too high in 8, which misses, and is no better than guessing one value for all (rev-vdW-DF2 was 4.0 decades off, too high in 8, and misses). About half of those references are our estimates from the dose that saturates a face, whereas the calculation is for its best site. The 12 chances that H₂ or CH₄ reacts at a collision with a metal were 1.6 decades off, too high in 12, which passes (rev-vdW-DF2 was 1.0 decades off, too high in 10, and passes). The 43 full layers' densities were 27% off, which misses. On metals the outcome was right for 42 of 43 molecules that react on heating, and 18 of 27 that leave whole, which misses. Another 5 of its slowest cases hadn't ended. No rate was checked for a precursor of Mo, Ru or Hf, on a native oxide, or for any precursor on a layer. The SiOCH slab may not be in its lowest form. ", "definitions": "Energies are electronic ones, in eV, with no zero-point term. A binding energy, a top and a reaction energy count from the surface and the molecule apart, and are negative where they lie lower. A reaction's top is its highest saddle, or what stands in for one, and its products may lie higher still. Its barrier is that top above the whole molecule's bound state, as it's given. No barrier was searched between that state and the gas or a path's start, so the desorption barrier is taken as the binding's size. A reaction's values are those of the site where its path was followed, and its product may lie lower at another. A table of the fastest reaction's rates takes each method's own fastest at each temperature. But on a layer each reaction's way in from the gas was followed too, and gives the top where it's the harder step. A layer's loss counts from the intact layer, with any co-reactant apart. It's that of one of the better-held molecules, so a weaker one may go sooner, and the last ones later. A method that has no value for it is given r²SCAN+rVV10's in the fates. Those and the uptakes are a freshly dosed layer's, before any co-reactant. A star marks what is bound to the surface, and ·H a molecule or ligand that has taken up a hydrogen.", "rates": {"about": "Rates are by transition-state theory, from each named method's energies on r²SCAN+rVV10's structures, with a value for each temperature. The spread is the range of the methods' logarithms. rev-vdW-DF2 and optB88-vdW are close kin, so their agreement shows little. Gases are ideal, with their translation, rigid rotation, symmetry number and spin. Calculated vibrations are r²SCAN+rVV10's harmonic ones, of the whole molecule and of the surface's light atoms that it engages. A small imaginary one counts as real, and any under 50 cm⁻¹ is raised to that. Vibrations from the clean face are r²SCAN+rVV10's harmonic ones for the same sort of state without the inhibitor, so they leave out any entropy that crowding takes. Estimated vibrations come from a rule of ours, which turns a gas's rigid motions into soft vibrations and is fitted to calculated ones, so their prefactors are only typical ones. On 919 calculated states, most of them outside that fit, it misses the free energy's thermal part by 12% on average (about 13-fold in a rate at 280 °C), and by far more with bulky ligands, so it's shifted to match a like calculated state where there is one. Every site is taken to cover 0.2 nm², to match the calculated one, to ignore its neighbours and to trap each molecule that strikes it while it's empty. Desorption follows from that by detailed balance. “At once” marks a constant over kT/h, about 10¹³ s⁻¹, where this theory fails and no spread is given. A reaction's rate is how fast an unreacted site is converted for good, if that were its only reaction. A product can fall back until its by-product leaves, or until a further step uses it up, which is assumed to take a second. Only the time that a site spends unreacted is counted, so a rate can exceed that step's. A layer's group that leaves as a molecule counts as lost only once it's in the gas. An H atom that splits off an arriving molecule on a metal is assumed not to return. The rate includes the wait for a molecule, so it can't exceed the collisions, and methods that all reach that limit may still differ on the barrier. Tunnelling, other conformers and a weakly bound molecule's free gliding are left out, so the spread isn't the whole error. These are single steps on an ideal face, and not rates of growth.", "celsius": [250, 400, 550], "pressures_Pa": {"precursor": 10, "inhibitor": 100, "co-reactant": 100}}, "surfaces": {"Cu(111)": {"is": "bare Cu(111)", "work_function_eV": {"r²SCAN+rVV10": 4.93}}, "SiOCH": {"is": "methylated amorphous SiO₂ (a model of SiOCH), with 2.8 Si–CH₃ and 1.4 OH per nm²", "note": "This is one patch of 1.5 nm² of one glass, whose sites differ from each other and from other patches'. It has strained small rings, and hollows about 5 Å deep. Its methyls are all on top, where a real low-k film also has them inside, and often pores.", "slab's_band_edges_from_the_vacuum_eV": {"r²SCAN+rVV10": {"highest_filled": -7.73, "lowest_empty": -1.43}, "HSE06-D3(BJ)": {"highest_filled": -8.57, "lowest_empty": -1.24}}}}, "precursor_on_the_clean_surfaces": {"Cu(111)": {"cell": "0.88 nm², 64 atoms before the gas, 4×4 k-points and 510 eV", "whole_molecule": {"held_by": "3 bonds between its Ti and the face's Cu and 9 bonds between its I and the face's Cu", "shortest_distances_Å": {"its Ti to the face's Cu": 2.45, "its I to the face's Cu": 2.67}, "its_most_stretched_bond": "Ti–I, by 16%", "bader_charge_of_the_bound_molecule_e": -0.41, "binding_energy_eV": {"r²SCAN+rVV10": -3.23, "rev-vdW-DF2": -2.26, "optB88-vdW": -2.21, "spread": "1.02 eV (32%)"}, "vibrations": "calculated", "desorption": {"log10_prefactor_per_second_at_400_C": 16.7, "log10_rate_constant_per_second": {"r²SCAN+rVV10": [-13.2, -6.5, -2.3], "rev-vdW-DF2": [-3.8, 0.8, 3.6], "optB88-vdW": [-3.3, 1.2, 4.0], "spread": [9.9, 7.7, 6.3]}}}, "fastest_reaction_by_r²SCAN+rVV10_at_400_C": {"equation": "TiI₄ → TiI₃* + I*", "doubts": ["Some of these results are doubtful; see the notes after them."], "sort": "scission of its Ti–I bond", "lengths_at_its_top_Å": {"Ti–I, parting": 3.94}, "bader_charge_of_the_gas's_atoms_at_its_end_e": -0.23, "barrier_eV": {"r²SCAN+rVV10": 0.19, "rev-vdW-DF2": 0.18, "optB88-vdW": 0.16, "spread": "0.03 eV (16%)"}, "top_eV": {"r²SCAN+rVV10": -3.04, "rev-vdW-DF2": -2.08, "optB88-vdW": -2.04, "spread": "1.00 eV (33%)"}, "reaction_energy_eV": {"r²SCAN+rVV10": -3.08, "rev-vdW-DF2": -2.32, "optB88-vdW": -2.29, "spread": "0.79 eV (26%)"}, "vibrations": "calculated", "log10_prefactor_per_second_at_400_C": 12.4, "notes_on_the_results": {"doubts": ["By r²SCAN+rVV10 at 400 °C its product mostly falls back, so its rate rests on the assumed further step, and would be higher if that is quicker, as when its parts move apart on the metal or one of them desorbs."]}}, "log10_rate_of_the_fastest_reaction_per_site_per_second": {"r²SCAN+rVV10": [-1.3, -1.0, -0.8], "rev-vdW-DF2": [0.7, 0.6, 0.3], "optB88-vdW": [1.0, 0.8, 0.3], "spread": [2.3, 1.8, 1.1]}}, "SiOCH": {"cell": "1.45 nm², 109 atoms before the gas, 1×1 k-points and 540 eV", "whole_molecule": {"held_by": "no bond or hydrogen bond, going by distances", "shortest_distances_Å": {"its I to the face's H": 2.91}, "bader_charge_of_the_bound_molecule_e": 0.06, "binding_energy_eV": {"r²SCAN+rVV10": -0.6, "rev-vdW-DF2": -0.54, "optB88-vdW": -0.79, "HSE06-D3(BJ)": -0.92, "ωB97M-V": -0.69, "spread": "0.38 eV (63%)"}, "vibrations": "calculated", "desorption": {"log10_rate_constant_per_second": {"r²SCAN+rVV10": [12.6, "at once", "at once"], "rev-vdW-DF2": ["at once", "at once", "at once"], "optB88-vdW": [10.8, 12.2, 13.1], "HSE06-D3(BJ)": [9.6, 11.3, 12.3], "ωB97M-V": [11.8, 13.0, "at once"]}}}, "fastest_reaction_by_r²SCAN+rVV10_at_400_C": {"equation": "O–H* + TiI₄ → O–TiI₃* + HI", "sort": "exchange of its I with the face's O–H", "lengths_at_its_top_Å": {"O–H, parting": 1.27, "H–I, forming": 1.84, "Ti–O, forming": 1.9}, "barrier_eV": {"r²SCAN+rVV10": 0.5, "rev-vdW-DF2": 0.51, "optB88-vdW": 0.52, "HSE06-D3(BJ)": 0.54, "ωB97M-V": 0.6, "spread": "0.10 eV (20%)"}, "top_eV": {"r²SCAN+rVV10": -0.1, "rev-vdW-DF2": -0.04, "optB88-vdW": -0.27, "HSE06-D3(BJ)": -0.38, "ωB97M-V": -0.08, "spread": "0.34 eV (340%)"}, "reaction_energy_with_the_by_product_in_the_gas_eV": {"r²SCAN+rVV10": -0.45, "rev-vdW-DF2": -0.43, "optB88-vdW": -0.62, "HSE06-D3(BJ)": -0.72, "ωB97M-V": -0.68, "spread": "0.29 eV (64%)"}, "desorption_barrier_of_the_by_product_eV": {"r²SCAN+rVV10": 0.22, "rev-vdW-DF2": 0.19, "optB88-vdW": 0.28, "HSE06-D3(BJ)": 0.31, "ωB97M-V": 0.26, "spread": "0.12 eV (55%)"}, "vibrations": "calculated", "log10_prefactor_per_second_at_400_C": 12.3}, "log10_rate_of_the_fastest_reaction_per_site_per_second": {"r²SCAN+rVV10": [0.4, 0.1, -0.1], "rev-vdW-DF2": [-0.2, -0.4, -0.5], "optB88-vdW": [2.1, 1.4, 1.0], "HSE06-D3(BJ)": [3.1, 2.2, 1.6], "ωB97M-V": [0.3, 0.0, -0.2], "spread": [3.3, 2.6, 2.1]}}}, "inhibitor_on_the_clean_surfaces": {"Cu(111)": {"cell": "0.88 nm², 64 atoms before the gas, 4×4 k-points and 510 eV", "whole_molecule": {"held_by": "no bond or hydrogen bond, going by distances", "shortest_distances_Å": {"its N to the face's Cu": 2.36}, "its_most_stretched_bond": "Si–N, by 4%", "bader_charge_of_the_bound_molecule_e": 0.0, "binding_energy_eV": {"r²SCAN+rVV10": -0.93, "rev-vdW-DF2": -0.66, "optB88-vdW": -0.81, "spread": "0.27 eV (29%)"}, "vibrations": "calculated", "desorption": {"log10_prefactor_per_second_at_400_C": 17.7, "log10_rate_constant_per_second": {"r²SCAN+rVV10": [9.7, 11.5, 12.6], "rev-vdW-DF2": [12.4, "at once", "at once"], "optB88-vdW": [10.9, 12.5, "at once"], "spread": [2.7, null, null]}}}, "fastest_reaction_by_r²SCAN+rVV10_at_400_C": {"equation": "SiMe₃(NMe₂) → C₅H₁₄NSi* + H*, by C–H scission", "doubts": ["Some of these results are doubtful; see the notes after them."], "sort": "scission of one of its C–H bonds", "lengths_at_its_top_Å": {"C–H, parting": 2.1}, "bader_charge_of_the_gas's_atoms_at_its_end_e": -0.26, "barrier_eV": {"r²SCAN+rVV10": 0.96, "rev-vdW-DF2": 0.87, "optB88-vdW": 0.94, "spread": "0.09 eV (9%)"}, "top_eV": {"r²SCAN+rVV10": 0.03, "rev-vdW-DF2": 0.21, "optB88-vdW": 0.13, "spread": "0.18 eV"}, "reaction_energy_eV": {"r²SCAN+rVV10": -0.37, "rev-vdW-DF2": -0.09, "optB88-vdW": -0.17, "spread": "0.28 eV (76%)"}, "vibrations": "calculated", "log10_prefactor_per_second_at_400_C": 13.3, "notes_on_the_results": {"doubts": ["By r²SCAN+rVV10 at 400 °C its H could return within a second, so its rate holds only if that H is carried off."]}}, "log10_rate_of_the_fastest_reaction_per_site_per_second": {"r²SCAN+rVV10": [0.7, 0.7, 0.7], "rev-vdW-DF2": [-1.0, -0.7, -0.4], "optB88-vdW": [-0.2, -0.1, 0.1], "spread": [1.7, 1.4, 1.1]}, "other_reactions": [{"equation": "SiMe₃(NMe₂) → SiMe₃* + NMe₂*", "r²SCAN+rVV10": {"top_eV": 0.87, "reaction_energy_eV": -0.45}, "notes_on_the_results": {"doubts": ["At 400 °C its product mostly falls back."]}}]}, "SiOCH": {"cell": "1.45 nm², 109 atoms before the gas, 1×1 k-points and 540 eV", "whole_molecule": {"held_by": "1 hydrogen bond between its N and the face's H", "shortest_distances_Å": {"its N to the face's H": 1.68}, "bader_charge_of_the_bound_molecule_e": 0.08, "binding_energy_eV": {"r²SCAN+rVV10": -0.84, "rev-vdW-DF2": -0.79, "optB88-vdW": -0.98, "HSE06-D3(BJ)": -0.88, "ωB97M-V": -0.82, "spread": "0.19 eV (23%)"}, "vibrations": "calculated", "desorption": {"log10_prefactor_per_second_at_400_C": 18.0, "log10_rate_constant_per_second": {"r²SCAN+rVV10": [11.0, 12.6, "at once"], "rev-vdW-DF2": [11.5, 13.0, "at once"], "optB88-vdW": [9.7, 11.5, 12.7], "HSE06-D3(BJ)": [10.6, 12.3, "at once"], "ωB97M-V": [11.2, 12.7, "at once"], "spread": [1.8, 1.5, null]}}}, "fastest_reaction_by_r²SCAN+rVV10_at_400_C": {"equation": "O–H* + SiMe₃(NMe₂) → O–SiMe₃* + HNMe₂", "sort": "exchange of its NMe₂ with the face's O–H", "lengths_at_its_top_Å": {"O–H, parting": 1.65, "H–N, forming": 1.05, "Si–O, forming": 2.31}, "barrier_eV": {"r²SCAN+rVV10": 0.56, "rev-vdW-DF2": 0.52, "optB88-vdW": 0.49, "HSE06-D3(BJ)": 0.58, "ωB97M-V": 0.5, "spread": "0.09 eV (16%)"}, "top_eV": {"r²SCAN+rVV10": -0.28, "rev-vdW-DF2": -0.27, "optB88-vdW": -0.49, "HSE06-D3(BJ)": -0.3, "ωB97M-V": -0.32, "spread": "0.22 eV (79%)"}, "reaction_energy_with_the_by_product_in_the_gas_eV": {"r²SCAN+rVV10": -1.0, "rev-vdW-DF2": -0.93, "optB88-vdW": -1.06, "HSE06-D3(BJ)": -1.07, "ωB97M-V": -1.02, "spread": "0.14 eV (14%)"}, "desorption_barrier_of_the_by_product_eV": {"r²SCAN+rVV10": 0.41, "rev-vdW-DF2": 0.4, "optB88-vdW": 0.57, "HSE06-D3(BJ)": 0.46, "ωB97M-V": 0.45, "spread": "0.17 eV (41%)"}, "vibrations": "calculated", "log10_prefactor_per_second_at_400_C": 11.9}, "log10_rate_of_the_fastest_reaction_per_site_per_second": {"r²SCAN+rVV10": [0.3, 0.0, -0.2], "rev-vdW-DF2": [0.2, -0.1, -0.3], "optB88-vdW": [2.2, 1.5, 1.1], "HSE06-D3(BJ)": [0.4, 0.1, -0.1], "ωB97M-V": [0.6, 0.2, 0.0], "spread": [2.0, 1.6, 1.4]}}}, "inhibitor_layers": {"Cu(111)": {"form": "a layer of SiC₅H₁₄N from SiMe₃(NMe₂), held by C–Cu bonds (SiMe₃(NMe₂) → SiC₅H₁₄N* + ½ H₂)", "height_Å": 6.2, "bonds_to_the_face": {"C–Cu": {"for_each_molecule": 1.5, "mean_Å": 2.17}, "N–Cu": {"for_each_molecule": 0.2, "mean_Å": 2.19}}, "share_of_the_face_hidden_from_above": 0.98, "widest_opening_from_above_Å": 0.5, "widest_opening_with_one_missing_Å": 5.2, "energy_of_adding_the_first_eV": {"r²SCAN+rVV10": -0.1, "rev-vdW-DF2": 0.21, "optB88-vdW": 0.15, "spread": "0.31 eV (310%)"}, "notes_on_the_results": {"doubts": ["By r²SCAN+rVV10 this form wouldn't be taken up in 100 s at 100 Pa and then stay for a second, between 100 and 300 °C, so the layer may not form.", "At 200 °C, with the inhibitor at 100 Pa and what it gives off at 0.1 Pa, this layer's free energy is about 2.2 eV a cell above that of the clean face, by r²SCAN+rVV10 and a lone molecule's thermal terms. So it would fill only with more of the inhibitor, or less of that gas."]}}, "SiOCH": {"form": "a layer of SiC₃H₉ from SiMe₃(NMe₂), held by Si–O bonds, in place of some of the face's H (SiMe₃(NMe₂) + H* → SiC₃H₉* + C₂H₇N)", "doubts": ["Some of these results are doubtful; see the notes after them."], "molecules_in_the_cell": 1, "molecules_per_nm2": 0.7, "height_Å": 3.1, "bonds_to_the_face": {"Si–O": {"for_each_molecule": 1.0, "mean_Å": 1.65}}, "share_of_the_face_hidden_from_above": 0.2, "widest_opening_from_above_Å": 10.4, "face's_protons_left_in_the_cell": {"O–H": 1}, "energy_of_adding_the_first_eV": {"r²SCAN+rVV10": -1.0, "rev-vdW-DF2": -0.94, "optB88-vdW": -1.09, "HSE06-D3(BJ)": -1.1, "ωB97M-V": -1.03, "spread": "0.16 eV (16%)"}, "loss_by_NH₃": {"equation": "C₃H₉Si* + NH₃ → C₃H₁₁NSi + H*", "top_eV": {"r²SCAN+rVV10": 1.03, "rev-vdW-DF2": 0.97, "optB88-vdW": 0.95, "HSE06-D3(BJ)": 1.1, "ωB97M-V": 1.06, "spread": "0.15 eV (15%)"}, "reaction_energy_with_the_by_product_in_the_gas_eV": {"r²SCAN+rVV10": 1.0, "rev-vdW-DF2": 0.96, "optB88-vdW": 1.12, "HSE06-D3(BJ)": 1.1, "ωB97M-V": 1.04, "spread": "0.16 eV (16%)"}, "vibrations": "calculated", "log10_rate_per_molecule_per_second": {"r²SCAN+rVV10": [-9.6, -7.1, -5.5], "rev-vdW-DF2": [-9.1, -6.7, -5.2], "optB88-vdW": [-8.8, -6.6, -5.1], "HSE06-D3(BJ)": [-10.2, -7.7, -6.0], "ωB97M-V": [-9.9, -7.4, -5.7], "spread": [1.4, 1.1, 0.9]}}, "notes_on_the_results": {"doubts": ["The layer that we call full hides 20% of the face, not counting the face's own groups, and has an opening 10.4 Å wide. One more molecule can be added, and only our criterion on its energy stops the layer there."]}}}, "precursor_on_a_full_layer": {"Cu(111)": "It wasn't calculated, since this layer isn't shown to stay at any of these temperatures, by any of the methods.", "SiOCH": {"cell": "1.45 nm², with 121 atoms in the slab and its layer, 1×1 k-points and a cutoff of 540 eV", "whole_molecule": {"held_by": "no bond or hydrogen bond, going by distances", "shortest_distances_Å": {"its I to the face's Si": 3.98}, "height_of_its_Ti_above_the_undisturbed_layer's_highest_heavy_atom_Å": -0.3, "bader_charge_of_the_bound_molecule_e": 0.06, "binding_energy_eV": {"r²SCAN+rVV10": -0.6, "rev-vdW-DF2": -0.56, "optB88-vdW": -0.83, "HSE06-D3(BJ)": -0.96, "ωB97M-V": -0.72, "spread": "0.40 eV (67%)"}, "vibrations": "estimated", "desorption": {"log10_rate_constant_per_second": {"r²SCAN+rVV10": [12.9, "at once", "at once"], "rev-vdW-DF2": ["at once", "at once", "at once"], "optB88-vdW": [10.8, 12.3, 13.2], "HSE06-D3(BJ)": [9.5, 11.3, 12.4], "ωB97M-V": [11.8, 13.1, "at once"]}}}, "fastest_reaction_by_r²SCAN+rVV10_at_400_C": {"equation": "O–H* + TiI₄ → O–TiI₃* + HI", "sort": "exchange of its I with the face's O–H", "lengths_at_its_top_Å": {"O–H, parting": 1.3, "H–I, forming": 1.82, "Ti–O, forming": 1.9}, "barrier_eV": {"r²SCAN+rVV10": 1.1, "rev-vdW-DF2": 1.11, "optB88-vdW": 1.09, "HSE06-D3(BJ)": 1.15, "ωB97M-V": 1.17, "spread": "0.08 eV (7%)"}, "top_eV": {"r²SCAN+rVV10": 0.5, "rev-vdW-DF2": 0.56, "optB88-vdW": 0.27, "HSE06-D3(BJ)": 0.2, "ωB97M-V": 0.45, "spread": "0.36 eV (72%)"}, "reaction_energy_with_the_by_product_in_the_gas_eV": {"r²SCAN+rVV10": 0.37, "rev-vdW-DF2": 0.4, "optB88-vdW": 0.21, "HSE06-D3(BJ)": 0.15, "ωB97M-V": 0.1, "spread": "0.30 eV (81%)"}, "desorption_barrier_of_the_by_product_eV": {"r²SCAN+rVV10": 0.37, "rev-vdW-DF2": 0.33, "optB88-vdW": 0.49, "HSE06-D3(BJ)": 0.54, "ωB97M-V": 0.44, "spread": "0.21 eV (57%)"}, "vibrations": "calculated and from the clean face and estimated", "log10_prefactor_per_second_at_400_C": 13.3}, "log10_rate_of_the_fastest_reaction_per_site_per_second": {"r²SCAN+rVV10": [-4.8, -3.8, -3.2], "rev-vdW-DF2": [-5.3, -4.2, -3.5], "optB88-vdW": [-2.5, -2.0, -1.7], "HSE06-D3(BJ)": [-1.8, -1.5, -1.3], "ωB97M-V": [-4.3, -3.4, -2.8], "spread": [3.5, 2.7, 2.2]}, "other_reactions": [{"equation": "O–[C₃H₉Si]* + TiI₄ → O–TiI₃* + [C₃H₉Si]I, where the inhibitor's group is in square brackets", "r²SCAN+rVV10": {"top_eV": 1.61, "reaction_energy_with_the_by_product_in_the_gas_eV": -0.03}}]}}, "precursor_on_a_layer_with_one_molecule_missing": {"Cu(111)": "It wasn't calculated, since this layer isn't shown to stay at any of these temperatures, by any of the methods.", "SiOCH": "The cell holds one molecule, so this is the clean surface."}, "comparison": {"about": "These are calculated steps on ideal slabs, and no forecast of whether or where a film grows, even where the methods agree. A rule that we built on such steps called 22 of 50 published cases of selective deposition rightly (44%), where always saying “no selectivity” gets 25. What follows comes from the same states as the rates above. The precursor's uptake is how often an empty site gains it for at least a second. Where the bound molecule stays that long, every collision is assumed to count, less any that a calculated saddle before that state turns back. Otherwise it's the collisions times the chance of its likeliest reaction that leaves its central atom there. It has a range where a product can fall back or carry that atom off, or where the whole molecule, if it ignored its neighbours, would fill most sites but leaves within a second, as the further step that uses that state up takes a second or no time. Where r²SCAN+rVV10 has a by-product leave within that second, its calculated exit is the further step, and gives no range. By our own criterion the inhibitor stays where a lone molecule takes the layer's form within 100 s at 100 Pa, and then can't return to the gas within a second. A form that loses an H to a metal, or an acidic one to a bare metallic nitride's N or a metal's adsorbed O (whose hop to the metal is assumed), stays instead unless it's over 0.2 eV uphill in free energy, with that H adsorbed or gone as H₂ at 0.1 Pa, and always where we lack the H's energy. The layer is then taken to be complete, unless heat removes one of its molecules, or takes one over the top of a scission on a metal (other than a β hydrogen's), within a second, which may only thin it, and the precursor then has no rate. Nor has it where a form that wouldn't last crosses such a top, or loses one of two fragments other than H, sooner than it returns to the gas. Otherwise, where no form stays the surface is taken to be clean, though a few molecules may still break there, and where only another form does, whose layer wasn't calculated, the precursor has no rate. A layer is full by our own cut-off on what a further molecule gains, and a missing molecule's site is as it was before the inhibitor came. Further bonds, cross-links and reactions of a molecule's leftover ligands are left out, and only a few sorts of loss were searched. A form that has given off a by-product is assumed not to return, though on a hydroxylated oxide it might, by taking a neighbouring OH's proton.", "the_inhibitor's_fate": {"Cu(111)": {"r²SCAN+rVV10": ["doesn't stay", "doesn't stay", "doesn't stay"], "rev-vdW-DF2": ["doesn't stay", "doesn't stay", "doesn't stay"], "optB88-vdW": ["doesn't stay", "doesn't stay", "doesn't stay"]}, "SiOCH": {"note": "These leave out its decomposition, which has no calculated rate.", "r²SCAN+rVV10": ["stays", "stays", "stays"], "rev-vdW-DF2": ["stays", "stays", "stays"], "optB88-vdW": ["stays", "stays", "stays"], "HSE06-D3(BJ)": ["stays", "stays", "stays"], "ωB97M-V": ["stays", "stays", "stays"]}}, "log10_of_the_precursor's_uptake_on_Cu(111)_over_that_on_SiOCH": {"without the inhibitor": {"r²SCAN+rVV10": [3.6, 3.9, 4.0], "rev-vdW-DF2": [4.2, 3.9, "1.3 to 4.4"], "optB88-vdW": [1.9, 2.0, "-0.4 to 2.9"], "spread": [2.3, 1.9, 4.4]}}, "at_400_C": {"the inhibitor": "By r²SCAN+rVV10, on Cu(111) the inhibitor doesn't stay, and on SiOCH it stays. On SiOCH one more molecule would still lower the free energy, by about 0.4 eV, so a real layer may be denser, and may block better. On SiOCH the layer that we call full hides only 20% of the face, not counting any groups of the face's own. On SiOCH no rate is given for the layer's loss by heat.", "without the inhibitor": "By r²SCAN+rVV10, on Cu(111) the precursor binds by 3.2 eV and stays, and is assumed to be taken up at every collision, which is an upper limit, as any barrier on its way in is left out. On SiOCH the precursor is taken up by reacting (O–H* + TiI₄ → O–TiI₃* + HI), at about 10^0 s⁻¹. Its calculated uptake is at least tenfold faster on Cu(111) by all 3 methods. It's over 1 s⁻¹ on both by r²SCAN+rVV10 and optB88-vdW."}}, "run_times": {"about": "Measured hours of all the calculations that this pair draws on, most of which other records share. A card is a GPU.", "programs": ["dft", "dft", "PET-MAD-S 1.6.0", "simple-dftd3 1.7"], "r²SCAN+rVV10": {"core_hours": 1294.86}, "rev-vdW-DF2": {"core_hours": 60.47}, "optB88-vdW": {"core_hours": 56.91}, "HSE06-D3(BJ)": {"core_hours": 18.44, "card_hours": 0.09}, "ωB97M-V": {"core_hours": 59.99, "card_hours": 0.17}, "searches, and other runs": {"core_hours": 302.43, "card_hours": 0.12}}}